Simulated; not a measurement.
{"conductor": "Ti (hcp)", "space_group": "P6_3/mmc (194)", "shape": "a free-standing wire along [2-1-10]", "atoms_in_the_bare_cut's_repeat": "Ti18", "nominal_diameter_nm_at_r²SCAN's_lattice": 1.16, "series": ["The wires of Ti (hcp) along [2-1-10]", "Conductors' bare wires of about 1.25 nm in diameter"], "about": "The ballistic conductance counts the channels that are open along the current, with the atoms at rest. It's the most that this perfect periodic structure could pass, with ideal contacts, and isn't a resistivity: a real line conducts far less once it's longer than a mean free path, and roughness can scatter its surface's states most.", "method": "Plane-wave PAW DFT in VASP, in r²SCAN, PBEsol and RPBE, at 450 eV, with the datasets Ti_pv, about 11 Å of vacuum and no dipole correction. The structure is r²SCAN's, and in PBEsol and RPBE it's scaled evenly to that method's own bulk volume, without being relaxed again. The self-consistent run, which gives the work function, has a Gaussian smearing of 0.06 eV, and k-points that span 60 Å or more. In its fixed potential we took the bands and their slopes at 66 k-points in r²SCAN, on a mesh that is 3 times as fine near the Fermi level. Our own script then continued each level linearly across its cell of that mesh, found the chemical potential at 300 K, and averaged the number of open channels over the electrons' energies. The bulk's values are calculated likewise, along the same direction. The nominal diameter and cross-section are those of a cylinder that holds the conductor's atoms at the bulk's mean volume for an atom. The excess energy is at 0 K, over as much of the bulk crystal as its atoms make. 1 fΩ m² is 10⁻¹⁵ Ω m², and one quantum is 77.5 µS.", "structure_found_by": "Of the round cuts of about this diameter through the crystal, we took the one that breaks the fewest bonds for its girth, by a count of bonds and not by DFT. It keeps r²SCAN's bulk lattice along its axis, in the shortest repeat. PBEsol relaxed all its atoms, both as cut and from a shaken start with no symmetry. The shaken one ended 0.672 eV lower, and r²SCAN then relaxed that. Longer repeats and other packings weren't searched, so it needn't be the lowest form, and a real wire might reconstruct or break up. r²SCAN's relaxation has 0.1 eV of smearing, and k-points that span 80 Å or more. With those it also tried a start with parallel moments and one with mixed signs. The cell is 0.353 eV lower with moments, so it was relaxed again with them, and the other methods start from those. Each method's final run also started from larger moments, whose state is taken, with no further relaxation, if it's over 3 meV lower. r²SCAN was also searched again with its final run's settings, from parallel and mixed moments, and the lowest settled state is taken if it's over 3 meV lower, in that method alone and with no further relaxation. Another magnetic order may be lower still.", "tests": "Our sums gave free electrons' exact conductance within 1% in one, two and three dimensions, but they can miscount at a node or a small gap, usually upwards, unless the mesh there is very fine. Several metals' bulk conductances are within about 1% of those that a second code, our DFT code, gave by another method, and CoSi's and CuAl2's within 3%. A finer mesh moved most tested bulks' by at most about 1%. In six wires, of Cu, Ru, Mo, NiAl, CoSi and NbAs, a cutoff of 600 eV, 5 Å more vacuum or denser k-points in the self-consistent run moved r²SCAN's conductance by at most 1.3%, its excess energy by 0.2% and its work function by 0.09 eV (2%). Two other settings matter more. ", "lab_check": "The conductance hasn't been checked against measurements. The work functions missed our check, on 24 clean faces of ten elements, in films of 1.5 nm or more, against Derry, Kern and Worth's recommended values (as arXiv:1902.07811 quotes them). On average r²SCAN's were 0.28 eV (5.9%) off, PBEsol's 0.20 eV (4.2%) and RPBE's 0.41 eV (8.7%), mostly too low, where our mark was 5%. Their changes between faces were 38 to 43% off, against a mark of 35%, though about 89% had the right sign.", "doubts": ["Some of these results are doubtful; see the notes after them."], "results": {"r²SCAN": {"ballistic_conductance_along": {"[2-1-10]": {"in_quanta_of_2e2_over_h": 8.44, "per_area_of_the_cross_section_per_fOhm_m2": 0.616, "the_bulk's_per_fOhm_m2": 0.612, "over_the_bulk's": 1.01, "quanta_with_the_chemical_potential_shifted_by_eV": {"-0.2": 9.35, "-0.1": 9.74, "+0.1": 8.0, "+0.2": 8.7}, "percent_in_the_up_spin": 51, "conductivity_over_the_bulk's_if_all_states_had_one_lifetime": 0.844}}, "density_of_states_at_the_chemical_potential_per_eV_and_atom_of_the_conductor": 0.85, "the_bulk's_density_of_states": 0.801, "work_function_eV": 3.76, "excess_energy_eV_per_atom": 0.762, "excess_energy_per_nominal_surface_J_m2": 2.05, "moments_in_the_atoms'_spheres_muB": {"least": -1.17, "most": 1.26, "sum": 3.73}}, "PBEsol": {"lengths_scaled_by": 0.9885, "ballistic_conductance_along": {"[2-1-10]": {"in_quanta_of_2e2_over_h": 9.35, "per_area_of_the_cross_section_per_fOhm_m2": 0.699, "the_bulk's_per_fOhm_m2": 0.653, "over_the_bulk's": 1.07, "quanta_with_the_chemical_potential_shifted_by_eV": {"-0.2": 8.52, "-0.1": 9.06, "+0.1": 8.45, "+0.2": 6.93}, "percent_in_the_up_spin": 42, "conductivity_over_the_bulk's_if_all_states_had_one_lifetime": 0.631}}, "density_of_states_at_the_chemical_potential_per_eV_and_atom_of_the_conductor": 1.48, "the_bulk's_density_of_states": 0.924, "work_function_eV": 3.76, "excess_energy_eV_per_atom": 0.796, "excess_energy_per_nominal_surface_J_m2": 2.19, "moments_in_the_atoms'_spheres_muB": {"least": -0.59, "most": 0.79, "sum": 1.5}, "another_state_of_the_spins": {"from": "larger starting moments", "the_cell's_energy_over_the_state_above_eV": -0.001, "moments_muB": {"least": -0.58, "most": 0.79, "sum": 1.44}}}, "RPBE": {"lengths_scaled_by": 1.0106, "ballistic_conductance_along": {"[2-1-10]": {"in_quanta_of_2e2_over_h": 9.19, "per_area_of_the_cross_section_per_fOhm_m2": 0.657, "the_bulk's_per_fOhm_m2": 0.62, "over_the_bulk's": 1.06, "quanta_with_the_chemical_potential_shifted_by_eV": {"-0.2": 8.49, "-0.1": 8.81, "+0.1": 9.17, "+0.2": 8.83}, "percent_in_the_up_spin": 49, "conductivity_over_the_bulk's_if_all_states_had_one_lifetime": 0.672}}, "density_of_states_at_the_chemical_potential_per_eV_and_atom_of_the_conductor": 1.45, "the_bulk's_density_of_states": 0.956, "work_function_eV": 3.57, "excess_energy_eV_per_atom": 0.692, "excess_energy_per_nominal_surface_J_m2": 1.82, "moments_in_the_atoms'_spheres_muB": {"least": -0.81, "most": 1.05, "sum": 3.11}}}, "agreement_on_the_conductance_per_area": {"[2-1-10]": {"range_across_methods_as_percent_of_their_mean": 13, "it_is": "within 3% of the bulk's in at least one method"}}, "inside_the_wire": {"about": "In r²SCAN. The shares of the conductance along [2-1-10] weigh each state by its projections on the atoms' spheres, which favour d orbitals.", "a_bond_joins_atoms_of_the_ideal_cut_within_A": 3.45, "percent_of_the_bulk's_bonds_lost": 22, "mean_change_in_a_bond's_length_percent": 2.3, "widest_distance_across_between_nuclei_A": 9.5, "percent_of_atoms_that_lost_a_bond": 67, "percent_of_the_conductance_on_those": 71}, "structure_in_r²SCAN": {"repeat_A": [[2.9357, 0.0, 0.0]], "currents'_directions": {"[2-1-10]": [1.0, 0.0, 0.0]}, "atoms_A": [["Ti", 0.525, 5.611, 9.575], ["Ti", 0.082, 8.254, 9.513], ["Ti", 1.981, 6.671, 7.319], ["Ti", 1.987, 6.739, 11.812], ["Ti", 0.464, 4.154, 7.27], ["Ti", 0.498, 4.261, 11.898], ["Ti", -0.968, 3.163, 9.639], ["Ti", 0.879, 9.243, 7.126], ["Ti", 0.725, 9.22, 11.993], ["Ti", 1.69, 10.472, 9.58], ["Ti", 1.958, 4.941, 14.091], ["Ti", 1.872, 4.918, 5.039], ["Ti", 0.508, 1.332, 8.164], ["Ti", 0.504, 1.223, 10.991], ["Ti", 0.482, 7.388, 14.002], ["Ti", 0.406, 7.409, 5.163], ["Ti", -0.963, 2.249, 13.008], ["Ti", -0.975, 2.267, 5.954]], "their_moments_muB": [0.21, 0.11, -0.2, -0.16, 0.13, 0.14, -0.08, 1.26, 1.17, 1.02, -0.96, -1.06, 0.72, 0.56, 0.98, 1.05, 0.07, -1.17]}, "notes_on_the_results": {"doubts": ["An atom moved by 1.6 Å from the ideal cut, so this has partly rebuilt itself, and may no longer have the named faces or the crystal's packing.", "A start with moments didn't settle or gave no result, so a lower magnetic state may be missed.", "It has moments in r²SCAN, unlike the bulk in these runs. r²SCAN tends to overestimate a metal's moments, so they may be too large or spurious.", "In PBEsol two starts ended in different states of the spins. "]}, "run_times": ["r²SCAN relaxation of a bulk crystal, in VASP, 2 runs (2 atoms): 20 to 37 s each on 16 vCPUs (Intel Xeon).", "r²SCAN bands of a bulk crystal, in VASP (2 atoms): 178 s on 16 vCPUs (AMD EPYC).", "PBEsol relaxation of a bulk crystal, in VASP, 2 runs (2 atoms): 11 to 24 s each on 16 vCPUs (AMD EPYC, Intel Xeon).", "PBEsol bands of a bulk crystal, in VASP (2 atoms): 70 s on 16 vCPUs (AMD EPYC).", "RPBE relaxation of a bulk crystal, in VASP, 2 runs (2 atoms): 8 to 22 s each on 16 vCPUs (AMD EPYC, Intel Xeon).", "RPBE bands of a bulk crystal, in VASP (2 atoms): 111 s on 16 vCPUs (Intel Xeon).", "PBEsol relaxation of a wire, in VASP, which ended unfinished, 2 runs (18 atoms): 1,679 to 1,699 s each on 32 vCPUs (AMD EPYC).", "PBEsol relaxation of a wire, in VASP, 2 runs (18 atoms): 550 to 970 s each on 32 vCPUs (AMD EPYC, Intel Xeon).", "r²SCAN relaxation of a wire, in VASP, 2 runs (18 atoms): 1,160 to 2,305 s each on 32 vCPUs (AMD EPYC).", "r²SCAN single point of a wire, in VASP, 6 runs (18 atoms): 569 to 20,218 s each on 32 vCPUs (AMD EPYC).", "r²SCAN relaxation of a wire, in VASP, which ended unfinished, 3 runs (18 atoms): 2,619 to 4,123 s each on 32 vCPUs (AMD EPYC).", "r²SCAN bands of a wire, in VASP (18 atoms): 2,960 s on 32 vCPUs (Intel Xeon).", "r²SCAN single point of a bulk crystal, in VASP (2 atoms): 87 s on 16 vCPUs (AMD EPYC).", "PBEsol bands of a wire, in VASP (18 atoms): 3,234 s on 32 vCPUs (AMD EPYC).", "PBEsol single point of a wire, in VASP (18 atoms): 455 s on 32 vCPUs (Intel Xeon).", "PBEsol single point of a bulk crystal, in VASP (2 atoms): 44 s on 16 vCPUs (AMD EPYC).", "RPBE bands of a wire, in VASP (18 atoms): 1,407 s on 32 vCPUs (AMD EPYC).", "RPBE single point of a wire, in VASP (18 atoms): 1,071 s on 32 vCPUs (Intel Xeon).", "RPBE single point of a bulk crystal, in VASP (2 atoms): 44 s on 16 vCPUs (Intel Xeon)."]}